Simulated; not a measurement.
{"formula": "Y2OsB6", "space_group": "Pbam", "property": "Bader charges", "method": {"name": "r²SCAN, with Bader's analysis of the density", "program": "our DFT code", "known_error": "In our tests on over 100 crystals, our DFT code's and VASP's mean charges of an element differed by 0.01 e in the median, and by about 0.3 e at most, in perchlorates, where our DFT code's match a calculation with all the electrons."}, "notes": ["Sites are numbered by element in the order of the structure's list, and are given only where an element's atoms differ by 0.05 e or more.", "A Bader charge is not an oxidation state: in a salt it's usually smaller, and in an alloy it also counts how the atoms share the space.", "Our own script averages the atoms' charges, and gives any maximum of the density on a bond between two like atoms of a non-metal or metalloid to those atoms.", "Electrons between the atoms, as in an electride, count as an atom's unless the density has a maximum there.", "The values leave out spin–orbit coupling."], "structure": {"cell": {"a": 9.157, "b": 11.527, "c": 3.656}, "sites": [["Y", "4g", 0.0558, 0.1264, 0], ["Y", "4g", 0.1776, 0.4137, 0], ["Os", "4g", 0.1375, 0.6785, 0], ["B", "4h", 0.0161, 0.2868, 0.5], ["B", "4h", 0.0537, 0.5675, 0.5], ["B", "4h", 0.112, 0.9689, 0.5], ["B", "4h", 0.1323, 0.8139, 0.5], ["B", "4h", 0.2097, 0.2326, 0.5], ["B", "4h", 0.2469, 0.58, 0.5]], "relaxed_in": "r²SCAN", "starting_structure": "a calculated one from the Materials Project"}, "values": {"mean_charges_e": {"Y": 1.75, "Os": -0.16, "B": -0.55}, "charges_of_unlike_sites_e": {"Y1": 1.67, "Y2": 1.82, "B1": -0.52, "B2": -0.45, "B3": -0.87, "B4": -0.47, "B5": -0.52, "B6": -0.5}, "mean_basin_volumes_Å3": {"Y": 12.4, "Os": 16.4, "B": 9.2}}, "ground_state": {"method": "r²SCAN", "program": "our DFT code", "energy_above_hull_meV_per_atom": 0, "magnetic_order": "none"}, "run_times": {"this_property": ["Our DFT code, r²SCAN single point with Bader charges (36 atoms, 240 k-points): 39 s on 16 vCPUs (AMD EPYC)."]}}